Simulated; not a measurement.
{"formula": "Y6ZnAl5", "space_group": "Cmmm", "property": "orbital make-up of the electronic states", "method": {"name": "r²SCAN, with Löwdin's projections of the states", "program": "our DFT code", "known_error": "In our tests on 61 crystals, our DFT code and VASP agreed within 0.05 eV on a centre and 1 point on a share nine times in ten, but another choice of orbitals often changes a share by 10 to 60% of itself, and typically moves a centre by 0.1 eV, or by 0.3 for an early metal's d and 0.7 for a metal's p."}, "notes": ["Our DFT code projects the states on free atoms' orbitals, made orthogonal by Löwdin's method, and our own script averages over energy, so counts and shares are approximate.", "A shell's centre is the mean energy of the middle 80% of its filled states, over all its element's atoms, and its marks are the means around their 10% and 90% points. Its count includes its share of the bonds, so a formally empty shell has one too.", "In our tests against measurement (in arXiv:1505.05245 and arXiv:2007.11150), r²SCAN put the d states of Zn and Cd 1.6 to 3.2 eV too high.", "Energies are from the Fermi level, and states are counted down to −17 eV. A shell may have gaps between its marks, so its centre is a mean and needn't be a level. Weight in a distant band can pull a mark far out, and the centre too.", "Densities of states are of both spins, and are converged to about 5%, except beside narrow peaks and in dips. Those at the Fermi level are averaged over about 0.1 eV, so beside a steep edge they take in its tail.", "The rest of the states lies in shells that aren't named, such as most elements' outer s, or in no orbital, as between the atoms. Most metals' empty p shells aren't projected on, so their neighbours' counts and shares take in part of that weight.", "The d shell of Y is wide enough to take in part of the neighbours' states, so its weight in the filled states and at the Fermi level can be too high."], "values": {"filled_shells": {"Y 4d": {"electrons_per_atom": 2.3, "centre_eV": -2.0, "lower_mark_eV": -5.0, "upper_mark_eV": -0.4}, "Zn 3d": {"electrons_per_atom": 9.9, "centre_eV": -7.3, "lower_mark_eV": -7.3, "upper_mark_eV": -7.3}, "Al 3p": {"electrons_per_atom": 2.2, "centre_eV": -2.11, "lower_mark_eV": -4.9, "upper_mark_eV": -0.7}}, "states_at_the_fermi_level_per_eV_per_atom": 0.35, "mean_states_per_eV_per_atom_in_ranges_from_the_fermi_level": {"−1.5 to 0 eV": 0.58, "−0.3 to 0 eV": 0.4, "0 to 0.3 eV": 0.34, "0 to 1.5 eV": 0.83}, "shares_at_the_fermi_level_percent": {"Y 4d": 72, "Al 3p": 16, "the rest": 12}, "states_at_the_fermi_level_per_eV_per_atom_of_its_element": {"Y 4d": 0.5, "Zn 3d": 0.009, "Al 3p": 0.13}}, "structure": {"cell": {"a": 5.089, "b": 15.275, "c": 7.188}, "sites": [["Y", "4k", 0, 0, 0.2466], ["Y", "8n", 0, 0.335, 0.2483], ["Zn", "2b", 0.5, 0, 0], ["Al", "2c", 0.5, 0, 0.5], ["Al", "4i", 0, 0.1665, 0], ["Al", "4j", 0, 0.1675, 0.5]], "relaxed_in": "r²SCAN", "starting_structure": "a calculated one from the Alexandria database"}, "ground_state": {"method": "r²SCAN", "program": "our DFT code", "energy_above_hull_meV_per_atom": 23, "magnetic_order": "none"}, "notes_on_the_results": {"notes": ["Within 1.5 eV of the Fermi level the density of states, per eV and atom and averaged over about 0.1 eV, is highest (1.31) at +1.10 eV. Within 1.5 eV of the Fermi level it is lowest (0.30) at +0.30 eV."]}, "run_times": {"this_property": ["Our DFT code, r²SCAN single point with density of states (12 atoms, 320 k-points, 1,764-point k-mesh for the density of states): 39 s on 16 vCPUs (AMD EPYC)."]}}